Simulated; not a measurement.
{"formula": "Cu3Zn4", "space_group": "P6_3/m", "property": "orbital make-up of the electronic states", "method": {"name": "r²SCAN, with Löwdin's projections of the states", "program": "our DFT code", "known_error": "In our tests on 61 crystals, our DFT code and VASP agreed within 0.05 eV on a centre and 1 point on a share nine times in ten, but another choice of orbitals often changes a share by 10 to 60% of itself, and typically moves a centre by 0.1 eV, or by 0.3 for an early metal's d and 0.7 for a metal's p."}, "notes": ["Our DFT code projects the states on free atoms' orbitals, made orthogonal by Löwdin's method, and our own script averages over energy, so counts and shares are approximate.", "A shell's centre is the mean energy of the middle 80% of its filled states, over all its element's atoms, and its marks are the means around their 10% and 90% points. Its count includes its share of the bonds, so a formally empty shell has one too.", "In our tests against measurement (in arXiv:1505.05245 and arXiv:2007.11150), r²SCAN put the d states of Zn and Cd 1.6 to 3.2 eV too high.", "Energies are from the Fermi level, and states are counted down to −12 eV, or −17 for Zn 3d. A shell may have gaps between its marks, so its centre is a mean and needn't be a level. Weight in a distant band can pull a mark far out, and the centre too.", "Densities of states are of both spins, and are converged to about 5%, except beside narrow peaks and in dips. Those at the Fermi level are averaged over about 0.1 eV, so beside a steep edge they take in its tail."], "caution": "Some of these results are doubtful; see the notes after them.", "structure": {"cell": {"a": 6.949, "c": 4.237}, "sites": [["Cu", "6h", 0.4757, 0.0965, 0.25], ["Zn", "2c", "1/3", "2/3", 0.25], ["Zn", "6h", 0.0428, 0.798, 0.25]], "relaxed_in": "r²SCAN", "starting_structure": "a calculated one from the Open Quantum Materials Database"}, "values": {"filled_shells": {"Cu 3d": {"electrons_per_atom": 9.8, "centre_eV": -3.35, "lower_mark_eV": -4.5, "upper_mark_eV": -2.4}, "Zn 3d": {"electrons_per_atom": 10.0, "centre_eV": -7.83, "lower_mark_eV": -8.4, "upper_mark_eV": -7.2}}, "states_at_the_fermi_level_per_eV_per_atom": 0.26, "mean_states_per_eV_per_atom_in_ranges_from_the_fermi_level": {"−1.5 to 0 eV": 0.28, "−0.3 to 0 eV": 0.28, "0 to 0.3 eV": 0.24, "0 to 1.5 eV": 0.22}, "shares_at_the_fermi_level_percent": {"Cu 3d": 14, "Zn 3d": 1, "the rest": 85}, "states_at_the_fermi_level_per_eV_per_atom_of_its_element": {"Cu 3d": 0.085, "Zn 3d": 0.007}}, "ground_state": {"method": "r²SCAN", "program": "our DFT code", "energy_above_hull_meV_per_atom": 27, "magnetic_order": "none"}, "notes_on_the_results": {"notes": ["Within 1.5 eV of the Fermi level the density of states, per eV and atom and averaged over about 0.1 eV, is highest (0.34) at the lower end of that range. Within 1.5 eV of the Fermi level it is lowest (0.17) at the upper end of that range.", "The rest of the states lies in shells that aren't named, such as most elements' outer s, or in no orbital, as between the atoms. At the Fermi level it is so large that the named shells are a poor description. Most metals' empty p shells aren't projected on, so their neighbours' counts and shares take in part of that weight."]}, "run_times": {"this_property": ["Our DFT code, r²SCAN single point with density of states (14 atoms, 324 k-points, 1,936-point k-mesh for the density of states): 23 s on 16 vCPUs (AMD EPYC)."]}}